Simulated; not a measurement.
{"formula": "Sr2Au6GaSn", "space_group": "Pmmn", "property": "Mössbauer parameters", "of": {"nucleus": "197Au"}, "method": {"name": "r²SCAN", "program": "dft", "known_error": "Those of linear gold(I) were 11 to 38% too small, and those of square-planar gold(III) up to 1.9 mm/s off, most of all where the measured one is near zero."}, "notes": ["Spin–orbit coupling is left out, which can move the gradients at and beside Au and Sn. In our tests it moved some heavy elements' by next to nothing, and Bi's in Bi₂Se₃ by over half.", "The line was fitted to shifts from −1.47 to +2.45 mm/s, so one outside that range may be further off."], "structure": {"origin_choice": 2, "cell": {"a": 5.794, "b": 8.966, "c": 9.21}, "sites": [["Sr", "4e", 0.25, 0.4998, 0.2299], ["Au", "4e", 0.25, 0.501, 0.6066], ["Au", "4f", 0.0067, 0.25, 0.9797], ["Au", "4f", 0.503, 0.25, 0.5095], ["Ga", "2a", 0.25, 0.25, 0.7499], ["Sn", "2b", 0.25, 0.75, 0.7758]], "relaxed_in": "r²SCAN", "starting_structure": "a calculated one from the Alexandria database"}, "values": {"sites": {"Au1": {"isomer_shift_mm_per_s": null, "quadrupole_splitting_mm_per_s": -2.1, "Vzz_1e21_V_per_m2": -19.6, "asymmetry": 0.22, "Vzz_axis": "at 36° to its shortest bond (to Ga)"}, "Au2": {"isomer_shift_mm_per_s": null, "quadrupole_splitting_mm_per_s": 3.9, "Vzz_1e21_V_per_m2": 35.2, "asymmetry": 0.53, "Vzz_axis": "along b"}, "Au3": {"isomer_shift_mm_per_s": null, "quadrupole_splitting_mm_per_s": 2.26, "Vzz_1e21_V_per_m2": 21.3, "asymmetry": 0.04, "Vzz_axis": "at 57° to its shortest bond (to Ga)"}}}, "ground_state": {"method": "r²SCAN", "program": "dft", "energy_above_hull_meV_per_atom": 45, "magnetic_order": "none"}, "notes_on_the_results": {"notes": ["The parameters are for atoms at rest. Velocities are for the γ ray of 77.3 keV. The splitting has the sign of eQVzz, for the ground level's tabulated quadrupole moment Q of +547 mb (Stone, IAEA, INDC(NDS)-0833, 2021). A site's number counts its element's sites in the structure's order.", "At Au1 the isomer shift comes out as +3.12 mm/s.", "At Au2 the isomer shift comes out as +4.62 mm/s.", "At Au3 the isomer shift comes out as +1.75 mm/s.", "By Löwdin's projections in the DFT code, Au1's d orbitals hold 9.67 electrons, and dxy + dx²−y² − (dxz + dyz)/2 − dz² is +0.07, with z along the axis of Vzz; Au2's d orbitals hold 9.69 electrons, and dxy + dx²−y² − (dxz + dyz)/2 − dz² is −0.07, with z along the axis of Vzz; Au3's d orbitals hold 9.71 electrons, and dxy + dx²−y² − (dxz + dyz)/2 − dz² is −0.02, with z along the axis of Vzz. These counts move charge from anions to cations, so they compare only between sites with like neighbours, and to about 0.03 electron. A positive imbalance makes Vzz more positive, but uneven p orbitals, which aren't counted, often outweigh it.", "The isomer shift is against a source in Pt, from the density at the nucleus by a straight line that is fitted to the measured shifts of 12 sites. It misses those by nearly a fifth of their range, so the shift isn't given as a value."]}, "run_times": {"this_property": ["r²SCAN single point with electric field gradients (20 atoms, 400 k-points): 2.3 min on 16 vCPUs (Intel Xeon).", "r²SCAN single point with electric field gradients on a coarser k-mesh as a check (20 atoms, 180 k-points): 81 s on 4 vCPUs (Intel Xeon).", "r²SCAN single point (20 atoms, 180 k-points): 64 s on 16 vCPUs (Intel Xeon).", "Together these used 60 vCPU-minutes."]}}